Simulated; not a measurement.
{"formula": "CaNi3As2", "space_group": "C2/m", "property": "magnetic ground state among collinear orders", "method": {"name": "r²SCAN", "program": "dft", "known_error": "On metals of V to Ni other than oxides and halides in our tests, it told rightly whether a magnet has a net moment or is an antiferromagnet in 82 of 96, made strong magnets' net moments 14% too large on average, and gave moments to 13 of 22 that have no magnetic order. Its competing phases and elements may have used any of our builds. Put on one zero, their energies agreed within 0.13 meV per atom in nine of ten, but about one magnetic run in fifty ended in another state."}, "notes": ["The moments are spins alone, and a site's is that within a sphere whose radius is about 0.4 of its atom's shortest bond.", "A label such as Ni1 counts that element's sites, in the structure's order.", "Plain r²SCAN's moments in the antiferromagnetic metals that we tested were about right where the measured ones are large, but 1 to 2 μB too high where those are about 2 μB or less. Plain r²SCAN also gives moments, small or large, to many metals that have no magnetic order."], "caution": "Some of these results are doubtful; see the notes after them.", "structure": {"cell": {"a": 15.5, "b": 3.8, "c": 9.445, "beta": 106.08}, "sites": [["Ca", "2a", 0, 0, 0], ["Ca", "4i", 0.1562, 0, 0.7026], ["Ni", "2d", 0, 0.5, 0.5], ["Ni", "4i", 0.0477, 0, 0.3389], ["Ni", "4i", 0.2164, 0, 0.3903], ["Ni", "4i", 0.3224, 0, 0.0289], ["Ni", "4i", 0.3744, 0, 0.7931], ["As", "4i", 0.1996, 0, 0.1327], ["As", "4i", 0.3588, 0, 0.5426], ["As", "4i", 0.4661, 0, 0.2211]], "relaxed_in": "r²SCAN", "starting_structure": "a calculated one from the Alexandria database"}, "values": {"magnetic_order": "antiferromagnetic", "kind_of_order_is_decided_in_this_method": true, "net_moment_μB_per_formula_unit": 0.0, "site_moments_μB": {"Ni1": [0.36, -0.36], "Ni2": [0.33, -0.33], "Ni3": [0.03, -0.03], "Ni4": [0.07, -0.07], "Ni5": [0.14, -0.14]}, "list_of_orders": [{"order": "spins opposed in all of the Ni5–Ni5 pairs at 4.69 Å, all of the Ni2–Ni2 pairs at 6.16 Å and all at 6.45 Å", "energy_meV_per_magnetic_atom": -7.3}, {"order": "spins opposed in none of the Ni2–Ni2 pairs at 6.16 Å and all at 6.45 Å", "energy_meV_per_magnetic_atom": -2.7}, {"order": "spins opposed in all of the Ni2–Ni2 pairs at 6.16 Å and none at 6.45 Å", "energy_meV_per_magnetic_atom": -1.3}, {"order": "parallel spins", "energy_meV_per_magnetic_atom": 0}]}, "ground_state": {"method": "r²SCAN", "program": "dft", "energy_above_hull_meV_per_atom": 0}, "notes_on_the_results": {"notes": ["By their coarse meshes of k-points, the list's energies can be several meV off.", "Spins are parallel out to 6.00 Å, and opposed in all of the Ni2–Ni2 pairs at 6.16 Å and in all at 6.45 Å. DFT often gives a metal weak moments that the real one lacks, so this one's may not be real.", "This is the lowest state found from 15 collinear starts. The list's distances and energies, per magnetic atom, are from rougher runs with fewer k-points, on the structure relaxed from parallel spins. The order that ends lowest has all of Ni2–Ni2 at 6.16 Å and all at 6.45 Å opposed. With the full k-points, and relaxed only where that promised a gain, this state lies 6.5 meV per magnetic atom below parallel spins. Relaxing this order promised next to no gain, so its structure is the one to which the parallel start relaxed. The list leaves out the state without moments, which lies at +5.7. The atoms that count as magnetic here are 1/3 of the Ni."]}}